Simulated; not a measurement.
{"material": "amorphous Ge₁₅Se₆₈Te₁₇", "family": "selector and phase-change alloys", "design": {"base": "Se", "second": "Te", "second_percent": 17, "third": "Ge", "third_percent": 15, "fourth": null, "fourth_percent": 0}, "nominal_atomic_percent": {"Ge": 15.0, "Se": 68.0, "Te": 17.0}, "method": "One cell of this glass, which learned potentials quenched from the melt and DFT then relaxed. One cell's values scatter about the glass's. The melts were cooled under a load, which was chosen to bring six trial glasses near their measured densities. So fast a quench leaves more disorder than a real glass has, and the composition may really crystallise or unmix. VASP then calculated the cells in r²SCAN+rVV10 at one k-point, without spin. A cell counts as relaxed if no force is over 0.15 eV/Å. A learned potential proposes how the ions follow a strain or a field, and directions in which it slides are pinned. That can leave one cell's modulus a fifth too high. The moduli are Voigt's averages, an upper bound. Neighbours are counted within 0.4 Å of the sum of their covalent radii but not across four-membered rings, and their means are over the atoms. The mean bond length averages each kind of bond's median. The formation energy is from the elements' crystals and molecules, whose runs had their own cutoff and k-meshes, with no correction. The electrons' responses are plain r²SCAN's. The spectrum is of independent electrons on a finer mesh, with the empty bands raised by HSE06's shift. Tauc's line is fitted where α is 100,000 to 400,000 per cm. The index is at 1550 nm, from that spectrum alone. The index leaves out the defects' absorption, below the Tauc gap or under 0.25 eV in r²SCAN. A nearly gapless cell's index can be a fifth from the others'.", "check_against_measurements": {"summary": "Against measurements on chalcogenide films and glasses, this method's mean error, and its root-mean-square error in a change, were: density 3% low and 4% (32 cases, and 1 with no value); Young's modulus 14% low and 20% (32 cases); index 7% high and 11% (18 cases); dielectric constant κ 4% high and 24% (8 cases, and 2 with no value); Tauc gap 22% low and 29% (27 cases). Over amorphous materials of all sorts, they were 1% high and 2% for 50 bond lengths, and 1% high and 13% for 53 coordination numbers. Between like materials the Tauc gap did no better than predicting no change. There were too few cases to judge dielectric constant κ. No formation energy or thermal conductivity was compared.", "properties": {"density": {"bar": "met", "least_change_taken_as_resolved": "10%"}, "Young's modulus": {"bar": "missed, with an error in a change of 20%, against a bar of 13% and 44% for predicting no change", "least_change_taken_as_resolved": "22%"}, "refractive index": {"bar": "missed, with an error in a change of 11%, against a bar of 3.5% and 22% for predicting no change", "least_change_taken_as_resolved": "13%"}, "mean bond length": {"bar": "missed, with an error in a change of 2.7% among films, against a bar of 2% and 22% for predicting no change", "least_change_taken_as_resolved": "4%"}, "mean coordination number": {"bar": "missed, with an error in a change of 13% (15% among films), against a bar of 10% and 69% for predicting no change", "least_change_taken_as_resolved": "17%"}}, "failed": {"Tauc gap, between like materials": "an error in a change of 29%, against a bar of 9% and 24% for predicting no change"}}, "atoms_in_the_cell": {"Ge": 15, "Se": 68, "Te": 17}, "density_g_per_cm3": 4.483, "youngs_modulus_gpa": 15.573, "mean_coordination": 2.34, "mean_bond_length_angstrom": 2.449, "formation_energy_ev_per_atom": -0.037, "bulk_modulus_gpa": 12.421, "shear_modulus_gpa": 6.031, "failures": [], "structure_from_the_learned_potential": {"cubic_cell_side_angstrom": 14.774, "positions_angstrom": {"Ge": [[10.382, 14.304, 7.364], [4.338, 14.272, 14.714], [11.178, 12.718, 1.107], [13.41, 5.158, 13.707], [0.934, 5.593, 11.642], [0.783, 11.478, 2.298], [12.967, 14.007, 9.725], [12.387, 9.95, 3.357], [4.188, 0.988, 7.359], [5.716, 5.515, 1.334], [3.113, 6.052, 3.958], [6.232, 12.865, 12.103], [6.954, 13.851, 6.618], [7.802, 7.078, 8.385], [2.739, 7.613, 0.662]], "Se": [[9.611, 4.498, 12.105], [11.517, 9.348, 12.138], [14.569, 6.563, 8.286], [14.46, 2.274, 10.674], [10.062, 0.676, 5.266], [2.239, 7.577, 11.778], [14.015, 9.806, 1.632], [2.184, 4.692, 5.681], [6.99, 1.01, 5.193], [9.626, 10.446, 12.999], [1.647, 11.399, 4.518], [7.806, 2.498, 2.09], [2.487, 11.262, 0.627], [10.697, 8.365, 2.85], [4.91, 14.615, 11.151], [11.461, 5.911, 5.557], [3.21, 2.403, 0.819], [14.495, 12.914, 8.28], [4.402, 6.289, 14.3], [8.56, 8.444, 10.189], [5.561, 6.322, 8.732], [2.184, 13.922, 13.747], [1.228, 8.377, 13.714], [11.288, 12.143, 3.397], [9.993, 10.725, 0.498], [13.239, 9.61, 5.505], [10.12, 8.817, 6.307], [9.699, 2.808, 6.256], [11.221, 2.7, 12.128], [1.842, 9.726, 8.394], [14.415, 8.872, 8.507], [13.352, 5.876, 11.42], [3.887, 8.073, 4.758], [7.807, 8.39, 6.405], [0.977, 4.654, 13.834], [1.988, 10.799, 10.501], [7.911, 11.864, 5.76], [13.757, 0.312, 11.709], [1.993, 4.531, 9.757], [7.983, 0.272, 1.486], [4.762, 4.471, 3.224], [11.401, 12.509, 10.693], [4.674, 1.599, 5.124], [1.515, 6.266, 2.183], [11.901, 3.744, 6.291], [11.647, 12.373, 6.779], [3.655, 9.549, 1.752], [8.326, 14.174, 8.538], [12.969, 11.156, 11.867], [6.954, 3.764, 0.211], [1.863, 1.251, 7.514], [13.343, 13.263, 0.169], [14.569, 13.651, 2.124], [5.598, 12.313, 14.324], [10.255, 4.607, 2.261], [10.269, 0.117, 0.702], [12.246, 3.078, 14.196], [8.495, 13.656, 12.173], [9.488, 5.398, 8.31], [7.24, 7.192, 2.013], [4.353, 14.768, 2.244], [5.485, 2.401, 8.795], [12.522, 6.912, 0.164], [11.698, 0.964, 8.722], [13.73, 0.952, 5.299], [4.802, 13.484, 7.554], [5.688, 10.984, 10.838], [14.058, 3.897, 2.561]], "Te": [[5.554, 4.379, 7.117], [7.942, 10.83, 9.523], [1.442, 0.506, 4.933], [1.152, 8.948, 5.054], [5.316, 1.478, 13.101], [8.194, 1.392, 12.573], [1.875, 13.209, 9.601], [4.892, 12.444, 3.344], [7.586, 11.944, 3.24], [14.604, 5.713, 5.801], [1.272, 1.474, 14.382], [10.814, 10.401, 8.249], [8.482, 5.694, 3.67], [8.553, 3.666, 9.966], [12.304, 6.169, 2.8], [2.271, 2.135, 10.565], [12.843, 1.757, 3.048]]}}, "structure_relaxed_by_dft": {"cubic_cell_side_angstrom": 14.73, "positions_angstrom": {"Ge": [[10.322, 14.191, 7.363], [4.354, 14.21, 14.684], [11.162, 12.559, 1.176], [13.325, 5.054, 13.631], [0.855, 5.631, 11.506], [0.783, 11.434, 2.416], [12.924, 13.984, 9.707], [12.428, 9.812, 3.475], [4.167, 1.096, 7.292], [5.72, 5.467, 1.217], [3.015, 5.978, 3.722], [6.098, 12.818, 11.946], [6.921, 13.878, 6.573], [7.653, 7.063, 8.471], [2.798, 7.649, 0.511]], "Se": [[9.567, 4.384, 12.088], [11.657, 9.311, 12.093], [0.004, 6.891, 8.535], [14.398, 2.366, 10.557], [10.04, 0.602, 5.252], [2.256, 7.543, 11.587], [14.015, 9.736, 1.718], [1.857, 4.501, 5.2], [6.998, 1.11, 5.178], [9.716, 10.318, 12.955], [1.675, 11.344, 4.611], [7.72, 2.39, 2.03], [2.442, 11.221, 0.689], [10.786, 8.149, 2.961], [4.881, 14.654, 11.052], [11.501, 5.778, 5.519], [3.272, 2.521, 0.629], [14.494, 12.922, 8.28], [4.458, 6.314, 14.127], [8.411, 8.343, 10.347], [5.384, 6.41, 8.845], [2.179, 13.932, 13.745], [1.427, 8.585, 13.494], [11.237, 11.95, 3.473], [10.034, 10.553, 0.527], [13.275, 9.541, 5.623], [10.115, 8.665, 6.522], [9.654, 2.729, 6.283], [11.243, 2.671, 11.906], [2.109, 9.951, 8.686], [14.593, 9.213, 8.652], [13.224, 5.902, 11.387], [3.864, 7.83, 4.797], [7.764, 8.408, 6.512], [0.993, 4.7, 13.693], [2.083, 11.125, 10.712], [7.921, 11.898, 5.754], [13.741, 0.408, 11.627], [1.827, 4.619, 9.549], [7.923, 0.159, 1.475], [4.713, 4.401, 3.069], [11.429, 12.57, 10.904], [4.694, 1.746, 5.088], [1.453, 6.338, 1.966], [11.813, 3.69, 6.537], [11.608, 12.236, 6.856], [3.739, 9.512, 1.684], [8.254, 14.122, 8.536], [13.057, 11.185, 11.941], [7.002, 3.74, 0.094], [1.823, 1.344, 7.462], [13.296, 13.237, 0.249], [14.487, 13.606, 2.233], [5.503, 12.208, 14.167], [10.197, 4.465, 2.241], [10.254, 0.009, 0.779], [12.219, 2.943, 14.03], [8.407, 13.488, 12.167], [9.246, 5.309, 8.25], [7.284, 7.083, 1.989], [4.448, 14.685, 2.271], [5.386, 2.526, 8.768], [12.467, 6.801, 0.174], [11.609, 0.95, 8.696], [13.705, 0.997, 5.341], [4.746, 13.533, 7.469], [5.582, 10.986, 10.601], [13.949, 3.495, 2.096]], "Te": [[5.166, 4.575, 7.126], [7.97, 10.732, 9.559], [1.423, 0.519, 4.893], [1.192, 8.832, 5.09], [5.348, 1.509, 13.087], [8.167, 1.27, 12.576], [1.88, 13.449, 9.586], [4.893, 12.322, 3.223], [7.583, 11.857, 3.222], [14.618, 5.905, 6.047], [1.38, 1.659, 14.043], [10.861, 10.296, 8.383], [8.414, 5.51, 3.655], [8.333, 3.666, 10.001], [12.309, 5.968, 2.756], [2.258, 2.23, 10.395], [12.626, 1.663, 3.102]]}}, "run_times": ["melt and quench on a learned NEP in LAMMPS, and an anneal on PET-MAD-S 1.6, 6 runs (100 atoms): 635 to 1,607 s each on 4 vCPUs (AMD EPYC, Intel Xeon).", "r²SCAN+rVV10 relaxation in VASP, 6 runs (100 atoms): 881 to 2,766 s each on 16 vCPUs (AMD EPYC).", "r²SCAN response to a field in VASP, 4 runs (100 atoms): 2,688 to 4,163 s each on 16 vCPUs (AMD EPYC).", "r²SCAN+rVV10 force constants in VASP, 4 runs (100 atoms): 516 to 1,715 s each on 16 vCPUs (AMD EPYC, Intel Xeon).", "r²SCAN+rVV10 elastic constants in VASP, 6 runs (100 atoms): 985 to 2,025 s each on 16 vCPUs (AMD EPYC).", "HSE06 levels in VASP, 4 runs (100 atoms): 237 to 325 s each on 16 vCPUs (AMD EPYC).", "r²SCAN optical spectrum in VASP, 4 runs (100 atoms): 636 to 1,397 s each on 16 vCPUs (AMD EPYC)."]}